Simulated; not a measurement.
{"material": "amorphous SiO₂/largely crystalline HfO₂ with an oxide layer of 75% Dy and 25% Ca", "family": "dipole layers between amorphous silica and largely crystalline hafnia", "design": {"dopant": "Ca", "codopant": "Dy", "share": 75}, "added_cations_1e14_per_cm2": {"Ca": 1.81, "Dy": 5.44}, "method": "Learned potentials made this structure. NEP89 quenched the two films, and PET-MAD relaxed them, and then, with every mass set to 25 u, melted the middle of the stack at 5000 K, held it at 3200 K for 4.5 ps, cooled it to 1400 K in 9 ps and then to 100 K, and relaxed it. r²SCAN in our DFT code at 500 eV (PAW, Γ point, dipole correction) then relaxed it for up to 12 steps, towards 0.12 eV/Å. Atoms tagged 0 stayed where the potentials put them, and those tagged 2 moved as one body. The undoped stacks' and crystalline oxides' values were calculated beforehand in our DFT code, with the same PAW files. A threshold shift is the vacuum step of a blank, which is the same stack with a layer of HfO₂, less this stack's. The learned potential is poor for open 4f shells, so it melted Y in place of Dy, and only the DFT relaxation tells the two apart. There Dy is trivalent, with its 4f electrons held in the core, so their levels are left out of the gap.", "check_against_measurements": "This method missed its check: for six elements, differences between mean shifts were 0.32 V off, where 0.25 was allowed and predicting no change gives 0.44. That supports a large change's direction, and not its size. The other quantities are unchecked. No measured shift was compared for Ca. Measured with Dy alone, in other stacks: about −0.25 V from a 1 nm cap, of which an unknown share reached the interface (Van Elshocht et al., Journal of Vacuum Science and Technology B 27, 209, 2009).", "limits": "There is no silicon channel, gate metal or fixed charge, and the layer was put at the interface by hand. The potentials have no explicit long-range electrostatics. PET-MAD's energies favour large dipoles more than r²SCAN's do, so it probably exaggerates differences between layers. The slab's free faces can set its gap. The melt's height is fixed by an assumed volume for each oxide, which the added thickness mostly repeats.", "note": "This is one small glass. Its step scatters from glass to glass by 0.6 to 1.2 V, depending on the layer, so only the mean of many is a prediction. A state's shares are as our DFT code divides it among the atoms, and another division would give other shares.", "caution": "Some of these results are doubtful; see the notes after them.", "zero_of_the_shifts": "The blank only adds HfO₂ to HfO₂, which should shift nothing, yet its vacuum step lies 0.26 ± 0.05 V from that of the stack with no layer, for an unknown cause. So the zero of these shifts is unsure by about that much, and those from the blank were mostly more negative than the measured ones.", "threshold_shift_of_all_cells_V": {"mean": -0.595, "standard_error": 0.078, "cells": 128, "mean_from_the_stack_with_no_layer": -0.33}, "r2SCAN": {"vacuum_step_hafnia_less_silica_eV": 1.35, "slab_gap_eV": 2.737, "highest_filled_state_shares": {"O": 0.95, "Si": 0.0, "Hf": 0.05, "Ca": 0.0, "Dy": 0.0}, "lowest_empty_state_shares": {"O": 0.65, "Si": 0.26, "Hf": 0.0, "Ca": 0.08, "Dy": 0.0}, "threshold_shift_V": -2.348, "largest_force_left_eV_per_angstrom": 0.101, "dopants": {"Ca": {"effective_coordination_number": 5.17, "oxygen_bond_angstrom": 2.322, "share_of_its_oxygens_on_Si": 0.67, "share_of_its_oxygens_on_Hf": 0.33}, "Dy": {"effective_coordination_number": 5.22, "oxygen_bond_angstrom": 2.257, "share_of_its_oxygens_on_Si": 0.42, "share_of_its_oxygens_on_Hf": 0.62}}, "Si_O_Si_bridges": 43, "oxygens_on_one_Si": 10, "O_O_bonds": 0}, "structure_from_the_learned_potentials": {"cell_angstrom": [10.5, 10.5, 29.0], "elements": "O O Si Si Si Si O Si O O O Si O O O O O O O O Si Si Si Si O O O O O O O Si O O O O O O Si O Si O O O Si Si Si Si O O Si Si Si O O O Si O O O O O O Si Si Si O O O O O O Hf O O O Hf O Hf O O Hf Hf O Hf O O O O Hf O Hf Hf O O O O O O O O O O O O O O O O Hf O O Hf Hf O Hf O O O O Hf Hf Hf O Hf Hf Hf Hf O O O O O O Hf O O O O Hf Hf O O Hf O O O Ca O O O O Dy Ca O Dy Dy Dy O Dy O Dy O", "tags": "0100001111100111010100100100001000100110110110111110111110110001001100001121112222212221222111221122212121111112122221121212122112112221121121211111111111111111111", "positions_angstrom": [[1.488, 1.186, 6.864], [3.75, 1.183, 10.164], [5.208, 3.607, 6.208], [2.001, 6.512, 8.428], [0.108, 1.765, 7.558], [2.524, 10.424, 6.638], [1.675, 7.241, 12.467], [8.276, 4.206, 10.375], [4.4, 2.993, 11.87], [3.358, 0.718, 12.887], [8.247, 5.033, 13.948], [10.142, 4.735, 7.858], [2.964, 9.984, 8.156], [10.134, 0.669, 11.553], [4.57, 9.176, 9.56], [8.25, 0.98, 9.81], [0.076, 7.246, 5.064], [8.326, 9.803, 13.007], [6.92, 10.474, 6.076], [6.567, 9.706, 10.806], [5.449, 0.636, 6.41], [6.545, 5.991, 6.349], [4.633, 4.555, 11.637], [3.738, 6.014, 6.072], [5.057, 3.62, 7.824], [5.023, 3.881, 16.76], [7.717, 6.801, 5.593], [5.443, 2.107, 5.731], [2.614, 6.814, 5.24], [1.752, 9.341, 5.706], [2.338, 6.944, 9.955], [5.653, 4.68, 8.887], [9.348, 0.839, 7.049], [1.266, 7.563, 7.432], [6.36, 7.232, 10.212], [9.539, 5.99, 7.037], [3.376, 6.123, 7.658], [5.641, 9.244, 14.074], [1.2, 8.092, 13.786], [9.103, 8.836, 6.179], [5.445, 8.435, 10.664], [0.161, 1.79, 9.171], [10.342, 3.314, 7.078], [9.125, 3.032, 11.046], [7.389, 5.661, 12.755], [9.23, 7.217, 5.993], [3.318, 1.793, 11.652], [6.351, 7.856, 14.38], [4.609, 4.987, 10.039], [9.123, 4.756, 9.1], [9.611, 1.645, 10.388], [4.172, 0.146, 9.035], [2.945, 6.927, 11.509], [8.291, 5.513, 11.338], [0.089, 7.362, 14.691], [0.448, 9.353, 12.93], [9.567, 9.695, 12.088], [7.96, 9.428, 8.273], [1.817, 2.352, 11.692], [6.848, 3.885, 9.731], [6.523, 4.466, 5.782], [3.907, 4.44, 5.645], [3.986, 0.092, 5.89], [7.844, 9.931, 9.876], [1.427, 7.761, 5.816], [8.323, 10.082, 6.847], [6.028, 4.843, 12.403], [4.234, 7.919, 11.675], [5.176, 6.732, 5.882], [1.083, 5.178, 8.468], [6.45, 5.825, 8.0], [5.37, 0.556, 8.029], [7.269, 6.756, 19.68], [2.068, 8.104, 19.719], [7.458, 4.29, 22.114], [9.038, 5.798, 16.621], [5.958, 2.077, 16.96], [2.298, 5.619, 20.344], [7.459, 8.07, 23.493], [0.463, 6.824, 21.911], [3.958, 4.295, 22.123], [5.709, 5.406, 22.397], [3.956, 8.073, 23.498], [9.19, 0.322, 20.32], [5.709, 0.162, 22.405], [0.458, 4.294, 22.123], [9.208, 1.524, 23.885], [5.927, 2.682, 19.15], [2.207, 1.529, 23.893], [3.958, 2.825, 23.517], [5.708, 1.526, 23.883], [7.701, 1.476, 19.667], [5.753, 9.541, 18.274], [3.867, 6.088, 18.128], [2.208, 9.222, 23.93], [2.208, 3.974, 23.936], [5.582, 5.624, 20.331], [0.102, 7.563, 18.049], [9.205, 3.97, 23.935], [0.461, 9.548, 22.113], [3.951, 1.576, 21.93], [1.828, 0.806, 15.331], [2.207, 6.779, 23.876], [2.018, 5.234, 15.998], [7.457, 1.572, 21.928], [9.569, 9.921, 16.38], [7.066, 5.272, 18.307], [5.712, 0.306, 20.19], [4.468, 0.757, 17.868], [9.152, 7.99, 16.838], [7.112, 0.51, 17.849], [3.946, 6.824, 21.912], [5.098, 4.486, 18.697], [0.46, 8.072, 23.498], [5.71, 9.218, 23.925], [2.208, 0.168, 22.41], [7.458, 9.544, 22.106], [7.651, 8.185, 18.24], [8.672, 3.217, 19.819], [3.956, 9.549, 22.113], [9.031, 3.93, 17.96], [0.458, 2.825, 23.517], [3.684, 7.13, 19.9], [9.209, 6.774, 23.865], [0.604, 6.619, 19.708], [9.208, 5.405, 22.397], [2.208, 5.412, 22.402], [3.994, 1.503, 19.684], [0.474, 4.677, 18.686], [5.711, 3.971, 23.936], [7.59, 8.222, 15.404], [1.556, 1.948, 17.804], [5.706, 6.777, 23.863], [0.46, 1.576, 21.93], [7.458, 2.823, 23.513], [3.375, 3.37, 19.039], [9.136, 6.109, 20.176], [9.207, 9.215, 23.923], [2.508, 8.483, 14.652], [1.881, 3.916, 17.542], [9.21, 0.162, 22.406], [2.322, 0.59, 20.253], [7.456, 6.818, 21.909], [0.109, 1.256, 16.383], [5.502, 8.105, 19.664], [7.652, 3.135, 16.696], [3.403, 5.483, 12.113], [8.276, 7.03, 9.471], [9.441, 1.775, 18.06], [9.711, 1.441, 14.585], [9.101, 9.03, 10.602], [5.843, 1.11, 15.28], [7.836, 0.024, 14.924], [6.881, 5.134, 15.901], [0.052, 3.452, 16.394], [3.956, 10.35, 14.966], [0.412, 1.595, 19.721], [3.53, 6.959, 16.088], [4.581, 8.823, 16.834], [1.077, 1.157, 13.347], [5.419, 6.674, 15.029], [10.31, 5.195, 15.061], [7.028, 7.205, 13.016]]}, "structure_after_r2SCAN": {"cell_angstrom": [10.5, 10.5, 29.0], "elements": "O O Si Si Si Si O Si O O O Si O O O O O O O O Si Si Si Si O O O O O O O Si O O O O O O Si O Si O O O Si Si Si Si O O Si Si Si O O O Si O O O O O O Si Si Si O O O O O O Hf O O O Hf O Hf O O Hf Hf O Hf O O O O Hf O Hf Hf O O O O O O O O O O O O O O O O Hf O O Hf Hf O Hf O O O O Hf Hf Hf O Hf Hf Hf Hf O O O O O O Hf O O O O Hf Hf O O Hf O O O Ca O O O O Dy Ca O Dy Dy Dy O Dy O Dy O", "tags": "0100001111100111010100100100001000100110110110111110111110110001001100001121112222212221222111221122212121111112122221121212122112112221121121211111111111111111111", "positions_angstrom": [[1.488, 1.186, 6.864], [3.743, 1.274, 10.068], [5.208, 3.607, 6.208], [2.001, 6.512, 8.428], [0.108, 1.765, 7.558], [2.524, 10.424, 6.638], [1.673, 7.31, 12.468], [8.254, 4.232, 10.36], [4.485, 3.046, 11.791], [3.366, 0.799, 12.774], [8.248, 5.206, 13.836], [10.142, 4.735, 7.858], [2.964, 9.984, 8.156], [10.217, 0.719, 11.464], [4.512, 9.207, 9.639], [8.25, 0.999, 9.792], [0.076, 7.246, 5.064], [8.332, 10.046, 12.913], [6.92, 10.474, 6.076], [6.552, 9.734, 10.786], [5.449, 0.636, 6.41], [6.545, 5.991, 6.349], [4.616, 4.624, 11.607], [3.738, 6.014, 6.072], [5.057, 3.62, 7.824], [5.003, 4.133, 16.59], [7.717, 6.801, 5.593], [5.443, 2.107, 5.731], [2.614, 6.814, 5.24], [1.752, 9.341, 5.706], [2.302, 6.973, 9.948], [5.653, 4.68, 8.887], [9.348, 0.839, 7.049], [1.266, 7.563, 7.432], [6.382, 7.298, 10.098], [9.539, 5.99, 7.037], [3.376, 6.123, 7.658], [5.576, 9.403, 13.84], [1.21, 8.228, 13.757], [9.103, 8.836, 6.179], [5.459, 8.443, 10.672], [0.154, 1.838, 9.157], [10.342, 3.314, 7.078], [9.101, 3.064, 11.046], [7.366, 5.823, 12.669], [9.23, 7.217, 5.993], [3.351, 1.887, 11.569], [6.371, 8.088, 14.214], [4.604, 5.061, 10.007], [9.104, 4.743, 9.072], [9.597, 1.692, 10.365], [4.172, 0.146, 9.035], [2.92, 6.939, 11.504], [8.261, 5.58, 11.256], [0.054, 7.57, 14.65], [0.471, 9.458, 12.876], [9.591, 9.799, 12.057], [7.96, 9.428, 8.273], [1.876, 2.518, 11.621], [6.829, 3.875, 9.73], [6.523, 4.466, 5.782], [3.907, 4.44, 5.645], [3.986, 0.092, 5.89], [7.841, 9.948, 9.881], [1.427, 7.761, 5.816], [8.323, 10.082, 6.847], [5.982, 5.023, 12.365], [4.273, 7.834, 11.657], [5.176, 6.732, 5.882], [1.083, 5.178, 8.468], [6.45, 5.825, 8.0], [5.37, 0.556, 8.029], [7.233, 7.021, 19.522], [2.027, 8.368, 19.554], [7.393, 4.61, 21.956], [9.03, 6.003, 16.455], [5.936, 2.321, 16.803], [2.25, 5.892, 20.168], [7.394, 8.391, 23.335], [0.398, 7.144, 21.754], [3.893, 4.616, 21.966], [5.644, 5.727, 22.24], [3.891, 8.394, 23.341], [9.16, 0.651, 20.158], [5.644, 0.483, 22.248], [0.393, 4.615, 21.966], [9.143, 1.845, 23.728], [5.882, 2.936, 18.958], [2.142, 1.85, 23.735], [3.893, 3.146, 23.359], [5.643, 1.847, 23.726], [7.627, 1.75, 19.551], [5.752, 9.797, 18.122], [3.828, 6.328, 17.972], [2.143, 9.542, 23.772], [2.143, 4.295, 23.779], [5.527, 5.908, 20.156], [0.093, 7.75, 17.869], [9.14, 4.29, 23.777], [0.396, 9.869, 21.956], [3.886, 1.897, 21.772], [1.895, 1.012, 15.231], [2.142, 7.1, 23.719], [2.004, 5.496, 15.832], [7.392, 1.892, 21.77], [9.591, 10.147, 16.252], [7.047, 5.522, 18.149], [5.648, 0.588, 20.02], [4.436, 0.989, 17.676], [9.162, 8.205, 16.676], [7.103, 0.776, 17.709], [3.881, 7.145, 21.755], [5.083, 4.749, 18.542], [0.395, 8.392, 23.34], [5.645, 9.538, 23.767], [2.143, 0.488, 22.253], [7.393, 9.865, 21.949], [7.637, 8.426, 18.065], [8.633, 3.475, 19.647], [3.892, 9.869, 21.956], [9.013, 4.171, 17.788], [0.393, 3.145, 23.36], [3.642, 7.402, 19.746], [9.144, 7.095, 23.707], [0.563, 6.878, 19.57], [9.143, 5.726, 22.239], [2.143, 5.732, 22.244], [3.914, 1.759, 19.499], [0.437, 4.879, 18.552], [5.646, 4.292, 23.778], [7.597, 8.5, 15.226], [1.584, 2.215, 17.679], [5.641, 7.098, 23.706], [0.395, 1.897, 21.773], [7.393, 3.143, 23.356], [3.354, 3.65, 18.895], [9.087, 6.384, 20.02], [9.142, 9.536, 23.765], [2.516, 8.658, 14.58], [1.881, 4.19, 17.399], [9.145, 0.482, 22.249], [2.237, 0.914, 20.094], [7.392, 7.139, 21.752], [0.165, 1.485, 16.284], [5.468, 8.372, 19.492], [7.634, 3.353, 16.515], [3.315, 5.461, 12.07], [8.33, 7.068, 9.459], [9.456, 2.055, 17.873], [9.778, 1.643, 14.459], [9.109, 9.071, 10.596], [5.867, 1.292, 15.144], [7.898, 0.304, 14.855], [6.883, 5.352, 15.778], [0.094, 3.681, 16.231], [4.0, 10.526, 14.916], [0.346, 2.008, 19.601], [3.59, 7.138, 15.943], [4.625, 9.038, 16.655], [1.128, 1.278, 13.263], [5.474, 6.878, 14.86], [10.326, 5.378, 14.91], [7.078, 7.397, 12.855]]}, "notes_on_the_results": {"known_limit": "Where our DFT code holds a lanthanide's 4f shell in the core, it uses pslibrary's PAW files with an added f projector. That projector was set by agreement with VASP, so a repeat in VASP isn't wholly independent. "}, "run_times": ["melt and quench of 2 cells with the learned potential PET-MAD, 64 runs (163 atoms): 2,611 to 8,496 s each on 4 vCPUs (AMD EPYC, Intel Xeon).", "r²SCAN relaxation in our DFT code, 128 runs (163 atoms): 133 to 1,072 s each on 16 vCPUs (AMD EPYC, Intel Xeon).", "HSE06 single point in our DFT code, 4 runs (163 atoms): 507 to 1,267 s each on 16 vCPUs (AMD EPYC, Intel Xeon)."]}